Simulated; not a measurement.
{"material": "amorphous SiO₂/largely crystalline HfO₂ with an oxide layer of 75% Yb and 25% Mg", "family": "dipole layers between amorphous silica and largely crystalline hafnia", "design": {"dopant": "Mg", "codopant": "Yb", "share": 75}, "added_cations_1e14_per_cm2": {"Mg": 1.81, "Yb": 5.44}, "method": "Learned potentials made this structure. NEP89 quenched the two films, and PET-MAD relaxed them, and then, with every mass set to 25 u, melted the middle of the stack at 5000 K, held it at 3200 K for 4.5 ps, cooled it to 1400 K in 9 ps and then to 100 K, and relaxed it. r²SCAN in VASP at 420 eV (PAW, Γ point, dipole correction) then relaxed it for up to 12 steps, towards 0.12 eV/Å. Atoms tagged 0 stayed where the potentials put them, and those tagged 2 moved as one body. A threshold shift is the vacuum step of a blank, which is the same stack with a layer of HfO₂, less this stack's. The learned potential is poor for open 4f shells, so it melted Lu in place of Yb, and only the DFT relaxation tells the two apart. There Yb is trivalent, with its 4f electrons held in the core, so their levels are left out of the gap. Our DFT code has no PAW file of Eu, Gd or Yb with 4f in the core, so VASP calculated these cells. The undoped ones are our DFT code's.", "check_against_measurements": "This method missed its check: for six elements, differences between mean shifts were 0.32 V off, where 0.25 was allowed and predicting no change gives 0.44. That supports a large change's direction, and not its size. The other quantities are unchecked. No measured shift was compared for Yb.", "limits": "There is no silicon channel, gate metal or fixed charge, and the layer was put at the interface by hand. The potentials have no explicit long-range electrostatics. PET-MAD's energies favour large dipoles more than r²SCAN's do, so it probably exaggerates differences between layers. The slab's free faces can set its gap. The melt's height is fixed by an assumed volume for each oxide, which the added thickness mostly repeats.", "note": "This is one small glass. Its step scatters from glass to glass by 0.6 to 1.2 V, depending on the layer, so only the mean of many is a prediction. A state's shares are of its weight inside VASP's PAW spheres, and another division would give other shares.", "zero_of_the_shifts": "The blank only adds HfO₂ to HfO₂, which should shift nothing, yet its vacuum step lies 0.26 ± 0.05 V from that of the stack with no layer, for an unknown cause. So the zero of these shifts is unsure by about that much, and those from the blank were mostly more negative than the measured ones.", "threshold_shift_of_all_cells_V": {"mean": -0.277, "standard_error": 0.067, "cells": 126, "mean_from_the_stack_with_no_layer": -0.003}, "r2SCAN": {"vacuum_step_hafnia_less_silica_eV": -2.036, "slab_gap_eV": 3.866, "highest_filled_state_shares": {"O": 0.93, "Si": 0.0, "Hf": 0.04, "Yb": 0.03, "Mg": 0.0}, "lowest_empty_state_shares": {"O": 0.17, "Si": 0.0, "Hf": 0.82, "Yb": 0.01, "Mg": 0.0}, "threshold_shift_V": 0.392, "largest_force_left_eV_per_angstrom": 0.114, "dopants": {"Mg": {"effective_coordination_number": 4.29, "oxygen_bond_angstrom": 2.001, "share_of_its_oxygens_on_Si": 0.25, "share_of_its_oxygens_on_Hf": 0.75}, "Yb": {"effective_coordination_number": 5.15, "oxygen_bond_angstrom": 2.196, "share_of_its_oxygens_on_Si": 0.48, "share_of_its_oxygens_on_Hf": 0.63}}, "Si_O_Si_bridges": 39, "oxygens_on_one_Si": 18, "O_O_bonds": 0}, "structure_from_the_learned_potentials": {"cell_angstrom": [10.5, 10.5, 28.0], "elements": "O Si Si O O Si Si O O Si O O Si O O O O O Si O O O O O O O O O Si O O Si O O O Si Si O O O Si O O O Si O O Si O O Si Si Si O Si O O O O Si O O Si Si Si O Si Si O O O O O O Hf O Hf Hf O O O O Hf Hf O Hf O O O O O O Hf Hf O O Hf Hf O O Hf O O Hf Hf O O O O Hf Hf O O Hf O O Hf O O O O O Hf O O Hf O Hf O Hf O O O O Hf O O O Hf O O O O Hf Yb Yb O O O O Mg Yb O O Yb O Yb O O Mg O O Yb", "tags": "0111010000010110100011110101010100000000111101111010001110010101110110011122112221212211122212112211221222211112112111221212121112222212112211211111111111111111111", "positions_angstrom": [[0.079, 10.281, 7.373], [5.021, 3.28, 13.175], [8.077, 9.213, 10.657], [0.701, 3.469, 9.487], [1.404, 2.57, 7.169], [6.979, 3.094, 8.818], [5.028, 10.358, 6.737], [2.867, 2.865, 5.059], [10.083, 4.404, 7.393], [9.795, 4.608, 5.781], [2.537, 8.238, 8.141], [8.533, 3.222, 9.205], [1.362, 2.436, 5.548], [5.288, 9.16, 15.779], [6.301, 1.774, 9.434], [9.0, 10.304, 5.214], [9.299, 9.818, 11.645], [5.268, 10.115, 8.316], [1.043, 3.939, 7.969], [8.203, 4.44, 5.43], [0.694, 9.107, 9.763], [2.08, 5.944, 12.485], [9.653, 2.833, 11.517], [3.318, 8.968, 17.464], [4.459, 1.349, 6.434], [1.369, 10.437, 12.041], [0.972, 0.906, 5.157], [4.293, 0.504, 10.642], [0.024, 10.211, 5.735], [7.723, 4.642, 12.241], [4.045, 9.175, 6.204], [5.103, 4.861, 10.475], [6.815, 3.069, 7.213], [0.403, 8.743, 5.214], [2.076, 5.134, 7.574], [9.358, 0.05, 8.425], [3.682, 5.298, 7.796], [0.218, 3.483, 5.021], [10.279, 6.094, 5.331], [7.656, 1.917, 5.094], [5.763, 9.094, 14.183], [0.402, 7.957, 12.142], [3.737, 2.288, 13.549], [4.802, 3.682, 11.589], [0.621, 7.326, 5.954], [3.906, 5.242, 9.413], [2.488, 0.543, 15.618], [5.596, 0.356, 9.749], [8.639, 9.289, 9.129], [2.228, 7.192, 5.744], [8.522, 6.555, 15.636], [4.264, 2.882, 5.905], [7.805, 0.562, 5.959], [8.265, 0.832, 7.504], [9.843, 2.652, 9.928], [6.279, 4.382, 9.468], [7.932, 7.728, 11.221], [6.435, 10.212, 5.955], [4.238, 3.925, 7.162], [0.869, 6.434, 11.589], [4.31, 6.599, 7.042], [1.155, 6.638, 9.977], [3.308, 7.849, 6.753], [9.244, 4.167, 12.353], [1.127, 7.818, 8.842], [9.924, 1.074, 9.554], [7.058, 3.302, 5.642], [0.399, 9.417, 11.33], [10.141, 5.403, 11.798], [5.545, 3.432, 5.025], [0.199, 7.421, 7.539], [4.709, 4.588, 14.138], [9.657, 7.41, 19.399], [1.41, 6.728, 18.165], [4.148, 3.8, 21.453], [0.266, 3.802, 22.928], [1.884, 8.816, 18.957], [7.077, 6.499, 12.466], [5.564, 5.554, 20.971], [3.034, 5.549, 21.165], [2.708, 0.298, 22.976], [3.5, 7.301, 19.445], [6.812, 2.049, 22.554], [10.252, 5.619, 18.702], [8.286, 5.55, 21.166], [6.813, 9.048, 22.554], [9.635, 0.434, 14.855], [5.251, 6.082, 17.892], [3.525, 7.023, 15.251], [7.958, 7.298, 22.978], [5.517, 3.802, 22.926], [5.561, 2.052, 20.968], [1.24, 2.125, 19.004], [1.563, 9.047, 22.555], [5.517, 6.156, 11.314], [9.583, 3.562, 19.256], [1.563, 5.548, 22.556], [4.15, 7.3, 21.455], [9.814, 5.574, 16.319], [4.884, 0.304, 19.089], [1.563, 2.049, 22.554], [0.267, 0.302, 22.927], [0.187, 1.945, 17.255], [9.4, 3.8, 21.454], [9.399, 7.301, 21.454], [0.266, 7.304, 22.93], [0.312, 2.053, 20.97], [9.18, 0.477, 19.279], [1.559, 3.632, 15.142], [3.088, 8.911, 15.428], [10.162, 3.704, 15.693], [3.035, 9.048, 21.166], [1.073, 8.929, 14.988], [3.044, 5.442, 18.355], [7.958, 0.298, 22.976], [4.332, 4.07, 19.394], [4.838, 2.223, 18.69], [2.967, 2.257, 17.971], [2.708, 7.296, 22.978], [3.034, 2.051, 21.165], [7.127, 5.846, 15.793], [8.285, 9.05, 21.166], [0.616, 0.14, 16.132], [2.709, 3.799, 22.979], [8.461, 2.837, 16.356], [9.398, 0.3, 21.453], [1.885, 0.267, 19.363], [6.506, 5.104, 19.039], [7.68, 0.466, 17.068], [4.148, 0.3, 21.453], [5.516, 0.304, 22.927], [0.314, 5.554, 20.971], [8.285, 2.051, 21.164], [5.516, 7.303, 22.929], [5.852, 10.284, 17.338], [0.313, 9.053, 20.97], [3.517, 4.698, 16.574], [6.629, 8.738, 18.273], [6.813, 5.548, 22.555], [5.563, 9.053, 20.971], [0.396, 9.391, 17.657], [6.767, 3.114, 18.68], [7.959, 3.798, 22.978], [8.525, 2.1, 18.25], [2.712, 5.327, 14.333], [3.317, 0.544, 12.397], [9.487, 3.7, 13.897], [8.765, 6.816, 13.998], [4.252, 9.589, 13.658], [5.255, 1.732, 16.75], [4.918, 7.919, 18.38], [7.664, 1.446, 14.868], [5.989, 7.578, 13.755], [6.342, 2.496, 13.643], [9.512, 8.85, 14.052], [1.472, 4.231, 18.794], [8.759, 8.986, 18.252], [7.116, 9.964, 14.048], [8.824, 8.092, 16.157], [5.215, 5.814, 15.783], [6.682, 10.006, 10.663], [8.193, 5.655, 18.415], [3.352, 2.534, 15.811]]}, "structure_after_r2SCAN": {"cell_angstrom": [10.5, 10.5, 28.0], "elements": "O Si Si O O Si Si O O Si O O Si O O O O O Si O O O O O O O O O Si O O Si O O O Si Si O O O Si O O O Si O O Si O O Si Si Si O Si O O O O Si O O Si Si Si O Si Si O O O O O O Hf O Hf Hf O O O O Hf Hf O Hf O O O O O O Hf Hf O O Hf Hf O O Hf O O Hf Hf O O O O Hf Hf O O Hf O O Hf O O O O O Hf O O Hf O Hf O Hf O O O O Hf O O O Hf O O O O Hf Yb Yb O O O O Mg Yb O O Yb O Yb O O Mg O O Yb", "tags": "0111010000010110100011110101010100000000111101111010001110010101110110011122112221212211122212112211221222211112112111221212121112222212112211211111111111111111111", "positions_angstrom": [[0.079, 10.281, 7.373], [5.035, 3.442, 13.004], [8.038, 9.27, 10.654], [0.709, 3.469, 9.486], [1.404, 2.57, 7.169], [6.975, 3.138, 8.808], [5.028, 10.358, 6.737], [2.867, 2.865, 5.059], [10.083, 4.404, 7.393], [9.795, 4.608, 5.781], [2.537, 8.238, 8.141], [8.527, 3.232, 9.213], [1.362, 2.436, 5.548], [5.146, 9.349, 15.653], [6.261, 1.836, 9.414], [9.0, 10.304, 5.214], [9.281, 9.897, 11.607], [5.268, 10.115, 8.316], [1.043, 3.939, 7.969], [8.203, 4.44, 5.43], [0.689, 9.136, 9.723], [2.274, 6.25, 12.282], [9.682, 2.83, 11.494], [3.058, 9.251, 17.135], [4.459, 1.349, 6.434], [1.354, 10.452, 12.001], [0.972, 0.906, 5.157], [4.255, 0.584, 10.597], [0.024, 10.211, 5.735], [7.829, 4.767, 12.084], [4.045, 9.175, 6.204], [5.134, 4.967, 10.385], [6.815, 3.069, 7.213], [0.403, 8.743, 5.214], [2.076, 5.134, 7.574], [9.358, 0.05, 8.425], [3.682, 5.298, 7.796], [0.218, 3.483, 5.021], [10.279, 6.094, 5.331], [7.656, 1.917, 5.094], [5.716, 9.24, 14.079], [0.309, 7.986, 12.068], [3.73, 2.514, 13.425], [4.79, 3.756, 11.423], [0.621, 7.326, 5.954], [3.893, 5.324, 9.396], [2.405, 0.712, 15.192], [5.569, 0.412, 9.723], [8.627, 9.292, 9.134], [2.228, 7.192, 5.744], [8.464, 6.632, 15.501], [4.264, 2.882, 5.905], [7.805, 0.562, 5.959], [8.265, 0.832, 7.504], [9.846, 2.654, 9.903], [6.301, 4.479, 9.377], [7.878, 7.826, 11.318], [6.435, 10.212, 5.955], [4.238, 3.925, 7.162], [0.9, 6.501, 11.545], [4.31, 6.599, 7.042], [1.04, 6.632, 9.922], [3.308, 7.849, 6.753], [9.286, 4.162, 12.331], [1.115, 7.834, 8.82], [9.931, 1.077, 9.545], [7.058, 3.302, 5.642], [0.373, 9.452, 11.278], [10.377, 5.322, 11.999], [5.545, 3.432, 5.025], [0.199, 7.421, 7.539], [4.797, 4.824, 13.872], [9.582, 7.703, 19.096], [1.309, 6.991, 17.844], [4.032, 4.113, 21.113], [0.15, 4.116, 22.588], [1.719, 9.072, 18.679], [7.042, 6.534, 12.497], [5.447, 5.868, 20.63], [2.918, 5.863, 20.825], [2.592, 0.612, 22.636], [3.426, 7.582, 19.091], [6.695, 2.362, 22.214], [10.158, 5.91, 18.391], [8.169, 5.863, 20.826], [6.696, 9.361, 22.214], [9.57, 0.516, 14.679], [5.138, 6.336, 17.507], [3.476, 7.197, 15.064], [7.841, 7.611, 22.637], [5.401, 4.116, 22.586], [5.444, 2.366, 20.628], [1.136, 2.376, 18.698], [1.447, 9.36, 22.215], [5.566, 6.238, 11.251], [9.464, 3.857, 18.925], [1.446, 5.862, 22.216], [4.033, 7.613, 21.115], [9.781, 5.704, 16.162], [4.773, 0.629, 18.821], [1.446, 2.362, 22.214], [0.15, 0.616, 22.587], [0.207, 2.157, 16.902], [9.283, 4.113, 21.114], [9.282, 7.614, 21.114], [0.15, 7.617, 22.59], [0.196, 2.366, 20.63], [9.119, 0.778, 19.005], [1.472, 3.843, 14.826], [2.966, 9.069, 15.124], [10.165, 3.822, 15.577], [2.919, 9.362, 20.826], [0.964, 9.042, 14.81], [2.929, 5.706, 18.0], [7.842, 0.611, 22.636], [4.188, 4.383, 19.077], [4.72, 2.54, 18.4], [2.856, 2.494, 17.715], [2.591, 7.61, 22.638], [2.918, 2.364, 20.824], [7.111, 5.813, 15.517], [8.168, 9.363, 20.826], [0.574, 0.296, 15.874], [2.592, 4.112, 22.639], [8.405, 3.036, 16.212], [9.282, 0.614, 21.112], [1.764, 0.53, 19.056], [6.39, 5.448, 18.707], [7.58, 0.718, 16.885], [4.031, 0.613, 21.113], [5.4, 0.617, 22.586], [0.197, 5.867, 20.631], [8.168, 2.364, 20.824], [5.4, 7.616, 22.589], [5.757, 10.583, 17.114], [0.196, 9.366, 20.63], [3.428, 4.847, 16.284], [6.455, 9.002, 18.032], [6.697, 5.862, 22.215], [5.447, 9.366, 20.631], [0.225, 9.634, 17.42], [6.629, 3.456, 18.42], [7.842, 4.112, 22.638], [8.336, 2.389, 18.067], [2.742, 5.475, 14.103], [3.244, 0.732, 12.322], [9.306, 3.554, 13.856], [8.776, 6.886, 13.883], [4.236, 9.702, 13.457], [5.145, 2.003, 16.502], [4.712, 8.177, 17.816], [7.728, 1.698, 14.626], [5.99, 7.693, 13.774], [6.344, 2.629, 13.41], [9.403, 8.948, 13.9], [1.355, 4.498, 18.442], [8.602, 9.25, 17.997], [7.05, 10.136, 13.959], [8.664, 8.183, 16.016], [5.217, 6.021, 15.478], [6.664, 10.088, 10.645], [8.076, 6.003, 18.121], [3.218, 2.686, 15.574]]}, "run_times": ["melt and quench of 2 cells with the learned potential PET-MAD, 64 runs (163 atoms): 2,110 to 5,695 s each on 4 vCPUs (AMD EPYC, Intel Xeon).", "r²SCAN relaxation in VASP, 128 runs (163 atoms): 940 to 15,876 s each on 16 vCPUs (AMD EPYC, Intel Xeon).", "HSE06 single point in VASP, 4 runs (163 atoms): 1,570 to 2,206 s each on 16 vCPUs (AMD EPYC)."]}